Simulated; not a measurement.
{"formula": "LuIr", "space_group": "Pm-3m", "property": "relaxed structure and ground state", "method": {"name": "SCAN", "program": "VASP 6.6.1", "in_general": "The crystal is relaxed with density functional theory in VASP, a plane-wave PAW code, using SCAN, a meta-GGA functional, with spin. DFT starts from a learned potential's guess (PET-MAD or PET-OMat) where that lies near the starting structure, and from the starting structure too where the guess goes far. A few collinear magnetic orders are tried wherever a moment survives, and the relaxation keeps the starting symmetry unless such an order lowers it. All this is at 0 K, for perfectly ordered crystals, without zero-point energy, spin–orbit coupling, a Hubbard U or long-range dispersion forces. VASP gives the energies, forces and stresses, and our own optimiser moves the atoms and the cell, with the stress corrected for the finite cutoff."}, "values": {"volume_Å3_per_atom": 18.18, "density_g_per_cm3": 16.77, "formation_energy_eV_per_atom": -1.088, "band_gap_eV": 0.0, "magnetic_order": "none"}, "structure": {"cell": {"a": 3.313}, "sites": [["Lu", "1a", 0, 0, 0], ["Ir", "1b", 0.5, 0.5, 0.5]], "relaxed_in": "SCAN", "starting_structure": "a measured one from the Crystallography Open Database", "before_relaxation": {"space_group": "Pm-3m", "cell": {"a": 3.332}, "sites": [["Lu", "1a", 0, 0, 0], ["Ir", "1b", 0.5, 0.5, 0.5]]}}, "measured": ["Measured at an unlisted temperature: a = 3.332 Å (Dwight et al., Acta Crystallographica 18, 835, 1965; COD 2310895). The relaxed volume is 1.7% smaller."], "notes_on_the_results": {"notes": ["Relaxed LuIr: space group Pm-3m, 2 atoms in the primitive cell, 18.18 Å³ per atom, 16.77 g/cm³", "Neighbours: Lu has 8 Ir at 2.87 Å and 6 Lu at 3.31 Å. Ir has 8 Lu at 2.87 Å and 6 Ir at 3.31 Å.", "Formation energy: −1.088 eV per atom, from hcp Lu (space group P6_3/mmc, ferromagnetic in SCAN, unlike the real metal) and fcc Ir (space group Fm-3m).", "Magnetism: no moments. No lower state came from starting with parallel or opposed spins.", "Band gap (SCAN): none, so it is a metal. The density of states at the Fermi level, averaged over about 0.1 eV, is 0.30 per eV per atom."]}, "run_times": {"this_calculation": ["VASP, SCAN single point, 7 runs (light settings): from 41 s (2 atoms, 1,024 k-points) to 6.1 min (4 atoms, 512 k-points, spin-polarised) on 4 vCPUs (AMD EPYC), summing to 18 min.", "The learned potential PET-OMat, finite-difference Hessian to precondition DFT's relaxation, 2 runs (2 atoms): 9 to 13 s each on 4 vCPUs (AMD EPYC).", "VASP, SCAN relaxation, 2 runs (2 atoms, 3 steps): 2.6 min (1,372 k-points) and 4.6 min (3,456 k-points) on 4 vCPUs (AMD EPYC).", "VASP, SCAN single point with band energies (2 atoms, 1,372 k-points, bands at 118 k-points): 1.9 min on 4 vCPUs (AMD EPYC).", "Together these used 1.8 vCPU-hours."]}}